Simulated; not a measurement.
{"formula": "Hg2OCl", "space_group": "C2/c", "property": "relaxed structure and formation energy", "method": {"name": "r²SCAN", "program": "dft", "known_error": "On oxides and halides in our tests, it missed measured formation enthalpies by 0.07 eV per atom and volumes by 1% on average. Its competing phases and elements may have used any of our builds. Put on one zero, their energies agreed within 0.13 meV per atom in nine of ten, but about one magnetic run in fifty ended in another state."}, "notes": ["A learned potential took the relaxation's first steps, and DFT finished it. No distortion of lower symmetry was looked for, except any that an order of spins or orbitals brings, so the crystal may be unstable against one.", "The values with spin–orbit coupling rest on a further run, with no atom moved. All the others leave it out.", "The hull is built from a list of measured and predicted phases of these elements, in the same method. Most of those were relaxed by a learned potential and then loosely by DFT, which in a few left the potential's cell as it was.", "A label such as Hg1 counts that element's sites, in the structure's order.", "The formation energy is relative to solid Hg, O₂ molecules and Cl₂ molecules.", "The gap in r²SCAN is typically 20 to 30% too narrow, by our tests."], "values": {"formation_energy_eV_per_atom": -0.553, "energy_above_hull_meV_per_atom": 4, "cohesive_energy_eV_per_atom": 1.82, "band_gap_eV": 2.08, "gap_is_direct": false, "least_direct_gap_eV": 2.17, "density_g_per_cm3": 9.05, "volume_Å3_per_atom": 20.75, "magnetic_order": "none", "formation_energy_with_spin_orbit_eV_per_atom": -0.556, "band_gap_with_spin_orbit_eV": 2.08, "least_direct_gap_with_spin_orbit_eV": 2.18, "dimensions_of_bonding": 3, "is_polar": false, "nearest_neighbours_Å": {"Hg–O": 2.03, "Hg–Cl": 2.6}, "neighbours": {"Hg1": "2 O at 2.03 Å (180° apart) and 4 Cl (2 at 3.23 and 2 at 3.32 Å) [2 more Cl at 3.63 Å]", "Hg2": "2 O at 2.28 Å (105° apart), 2 Hg at 2.74 Å and 2 Cl at 2.86 Å [HgO₂Cl₂, all to one side, with angles of 77, 86, 105 and 151°]", "Hg3": "2 O at 2.25 and 2.50 Å, 2 Cl at 2.60 and 3.23 Å and 2 Hg at 2.73 and 2.74 Å [HgO₂Cl₂, all to one side, with angles of 71 to 149°]", "O": "4 Hg at 2.03 to 2.50 Å", "Cl": "5 Hg (2 at 2.60 to 2.86 and 3 at 3.23 to 3.32 Å, the nearest two 89° apart)"}, "lowest_mixture_of_other_formulas": [{"formula": "HgCl", "space_group": "I4/mmm", "share_of_atoms": 0.5, "formation_energy_eV_per_atom": -0.711, "structure_is_from": "the Materials Project"}, {"formula": "HgO", "space_group": "Pnma", "share_of_atoms": 0.5, "formation_energy_eV_per_atom": -0.403, "structure_is_from": "the Materials Project"}], "energy_above_that_mixture_meV_per_atom": 4}, "measured": ["Measured at an unlisted temperature: a = 11.953 Å, b = 5.904 Å, c = 9.466 Å and β = 105.59° (Brodersen et al., Zeitschrift für anorganische und allgemeine Chemie, 1989; COD 9012342). The relaxed volume is 3.2% larger. In the measured cell, the relaxed fractional coordinates put every atom within 0.04 Å of its measured place.", "Measured: density 9.31 g/cm³ (terlinguaite, X-ray).", "Measured: volume 20.19 Å³/atom (diffraction).", "Measured: volume 20.13 Å³/atom (diffraction).", "Measured: volume 20.11 Å³/atom (diffraction)."], "structure": {"cell": {"a": 12.034, "b": 5.957, "c": 9.612, "beta": 105.44}, "sites": [["Hg", "4c", 0.25, 0.25, 0], ["Hg", "4e", 0, 0.5907, 0.25], ["Hg", "8f", 0.0493, 0.1928, 0.3956], ["O", "8f", 0.0792, 0.1769, 0.9385], ["Cl", "8f", 0.1924, 0.2882, 0.6435]], "relaxed_in": "r²SCAN", "before_relaxation": {"source": "a measured one from the Crystallography Open Database", "space_group": "C2/c", "cell": {"a": 11.953, "b": 5.904, "c": 9.466, "beta": 105.59}, "sites": [["Hg", "4c", 0.25, 0.25, 0], ["Hg", "4e", 0, 0.5908, 0.25], ["Hg", "8f", 0.0488, 0.1943, 0.3964], ["O", "8f", 0.0793, 0.1757, 0.9391], ["Cl", "8f", 0.1942, 0.2933, 0.6447]]}}, "notes_on_the_results": {"notes": ["Through its 2 O and 4 Cl, Hg1 shares edges with 4 Hg, and corners with 14 Hg (Hg–O/Cl–Hg 88 to 147°). Through their 2 O and 2 Cl, Hg2 and Hg3 each share edges with 4 Hg, and corners with 6 Hg (Hg–O/Cl–Hg 88 to 158°).", "Only estimates put some other structures of this formula higher, so one may still be lower. They rest partly on a stored DFT result in the DFT code's r²SCAN+rVV10, shifted by a fit to the scale of the DFT code's r²SCAN, and partly on a structure that a learned potential relaxed, and DFT didn't. Of those with another symmetry than this one, the nearest is in space group P-1, and is estimated to lie about 30 meV per atom higher.", "The relaxed crystal is itself among the listed phases, one from the Materials Project, and the Materials Project or the COD lists a sample in its space group.", "No moments survive from a start with parallel spins.", "The band gap is indirect, from a point near k = (0, 0.6, 0) to the zone-boundary point k = (0.5, 0.5, 0). At their nearest, the two edges' k-points lie 0.29 Å⁻¹ apart. The least direct gap lies at the zone-boundary point k = (0.5, 0.5, 0). Here k is in the reciprocal axes of the conventional cell."]}, "run_times": {"relaxation_and_ground_state": ["r²SCAN single point, 2 runs (16 atoms): 13 s (24 k-points) and 22 s (30 k-points, spin-polarised) on 4 vCPUs (AMD EPYC).", "r²SCAN relaxation, 2 runs (16 atoms): 13 s (30 k-points, 8 steps) and 13 s (120 k-points, 2 steps) on 16 vCPUs (AMD EPYC).", "r²SCAN single point with band energies, 2 runs (16 atoms, 30 k-points): 10 s (bands at 53 k-points) and 13 s (bands at 79 k-points) on 16 vCPUs (AMD EPYC).", "r²SCAN single point with band energies (16 atoms, 30 k-points, bands at 15 k-points): 14 s on 4 vCPUs (AMD EPYC).", "r²SCAN+SOC single point with band energies (16 atoms, 24 k-points, bands at 12 k-points): 16 s on 16 vCPUs (AMD EPYC).", "Together these used 21 vCPU-minutes."]}}